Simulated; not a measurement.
{"material": "amorphous Mg₀.₇Al₀.₃O₁.₁₅ on Ge", "family": "amorphous insulators on silicon, germanium and other cubic channels", "design": {"channel": "Ge", "host": "Mg", "guest": "Al", "share": 0.3, "nitrogen": 0}, "what": "band alignment of amorphous Mg₀.₇Al₀.₃O₁.₁₅ and Ge(001), as the mean of 10 stacks", "method": "A stack is periodic, with two abrupt interfaces on Ge(001), and has no native oxide, interlayer, hydrogen or fixed charge. The insulator has just enough extra anions to take the electrons of the faces' cut bonds. The insulator was melted and quenched between the faces by the learned potential PET-MAD, with every mass set to 25 u, under restraints that keep the channel whole, its back bonds free of anions, the anions apart and the film unpolarised. Then r²SCAN relaxed it for up to about eight steps at one k-point, with the channel's inner planes held, and lined up the two sides by the potentials at their atoms. The insulator's edges are medians over 6 cells of the glass alone, which PET-MAD quenched and r²SCAN relaxed. They are from PBE0 with 1/ε∞ of exact exchange, in one snapshot of PET-MAD's zero-point and 300 K vibrations. The channel's edges are HSE06's at r²SCAN's lattice, with the valence edge raised as spin–orbit coupling raises r²SCAN's. The code is our DFT code, but for the channel's lattice and spin–orbit shift and the glass's ε∞, which are VASP's. The optical permittivity is from r²SCAN in VASP.", "check_against_measurements": {"summary": "This method failed its check, against internal photoemission from one group on 12 channels and photoemission from seven groups on silicon. Between channels, a change in the insulator's conduction edge over the channel's valence edge was 0.68 eV off (root mean square), where 0.5 was allowed and predicting no change gives 0.70. A change of insulator was 0.69 eV off for electrons, against 0.64, and 0.87 for holes, against 0.92. Without silica, both were about twice as far off as predicting no change. Against internal photoemission, the conduction edges of insulators other than silica lay 0.5 eV too low on silicon, on average, and 0.5 eV too high on germanium. Barriers for holes were 0.7 eV too high on average, and Al₂O₃'s and HfO₂'s on silicon 0.9 to 2.3 eV too high. Nine of the alloy channels weren't compared, SiGe among them. The channel's gap, which the barrier for electrons subtracts, is unchecked, as are the density, the permittivity and the bonds.", "properties": {}}, "caveats": ["The potential feels no long-range field, and it sets where the ions near the interface end up, and so the interface's dipole. Melting eight pairs again in r²SCAN moved their mean barriers by up to 0.7 eV, and the standard errors leave that out.", "A stack has a gap if r²SCAN gives it over 0.3 eV at its one k-point. The others are averaged in, and the mean is unsound if they are the majority.", "By our own rule, a cell is partly crystallised if its cations' strongest Bragg peak is over half a perfect crystal's. Glassy ones have 0.15 to 0.4 of it, and some lie between.", "The hybrid's gaps of these glasses can miss those of real films by about 2 eV either way. Silica's is 9.9 eV against a measured 8.9 (Afanas'ev and Stesmans, 2000)."], "percent_of_stacks_with_a_gap": 90.0, "channel_gap_ev": 0.618, "values": {"electron_barrier_ev": 2.247, "hole_barrier_ev": 3.283, "insulator_gap_ev": 6.148, "density_g_cm3": 2.891, "optical_permittivity": 2.761}, "standard_errors_of_sampling": {"electron_barrier_ev": 0.11, "hole_barrier_ev": 0.135, "insulator_gap_ev": 0.128, "density_g_cm3": 0.02, "optical_permittivity": 0.011}, "standard_deviation_between_stacks_ev": 0.319, "with_the_glass_edges_from": {"r2scan": {"electron_barrier_ev": 1.523, "hole_barrier_ev": 1.358}, "hse06": {"electron_barrier_ev": 1.705, "hole_barrier_ev": 2.186}, "dielectric_dependent_pbe0_at_rest": {"electron_barrier_ev": 2.363, "hole_barrier_ev": 3.333}}, "partly_crystallised_but_counted_with_the_rest": {"stacks": "0 of 10", "cells_of_the_glass": "0 of 6"}, "definitions": "The barrier for holes is the channel's valence edge less the insulator's, and that for electrons is the insulator's conduction edge less the channel's. By our own rule, the glass's valence edge passes over one filled level for every 20 anions, which in oxides usually puts it 0.2 to 0.7 eV under the highest, and with nitrogen can put it further. Its conduction edge passes over up to as many empty levels that are spread over fewer than ten atoms.", "run_times": ["r²SCAN and HSE06 on the channel's crystal in our DFT code (8 atoms): 44 s on 16 vCPUs (Intel Xeon).", "melt, quench and vibrations of the glass with PET-MAD, 6 runs (129 atoms): 3,215 to 3,412 s each on 4 vCPUs (AMD EPYC).", "r²SCAN relaxation of the glass in our DFT code, 6 runs (129 atoms): 93 to 545 s each on 16 vCPUs (AMD EPYC, Intel Xeon).", "levels of the glass in our DFT code, once with HSE06 and twice with dielectric-dependent PBE0, 6 runs (129 atoms): 276 to 616 s each on 16 vCPUs (AMD EPYC, Intel Xeon).", "melt and quench of the insulator on the channel with PET-MAD, 10 runs (261 atoms): 634 to 2,648 s each on 16 vCPUs (AMD EPYC, Intel Xeon).", "r²SCAN relaxation of the stack in our DFT code, 10 runs (261 atoms): 239 to 465 s each on 16 vCPUs (AMD EPYC, Intel Xeon)."]}